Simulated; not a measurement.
{"formula": "Ba3ZnIrO6", "space_group": "C2/c", "property": "band gap and magnetic moments under pressure", "method": {"name": "r²SCAN, from cells of slightly less and more volume with the shape and atoms relaxed, at 0 K", "program": "dft", "known_error": "In our tests of r²SCAN on nine mostly stiff crystals without moments, the gap's dE/d ln V was on average 1.0 eV from the measured one and its dE/dP 7 meV per GPa, though a soft crystal's error per GPa can be many times that, and those tests say nothing of a magnet's slopes."}, "notes": ["The slopes leave out spin–orbit coupling, which can change them.", "The remaining notes are on the crystal's structure and ground state.", "The magnetic orders were compared without spin–orbit coupling, which is strong on Ir, and can change which is lowest.", "r²SCAN can choose the wrong magnetic order, or give one to a crystal that really has none."], "caution": "Some of these results are doubtful; see the notes after them.", "structure": {"cell": {"a": 9.39, "b": 10.051, "c": 7.258, "beta": 93.29}, "sites": [["Ba", "4e", 0, 0.1159, 0.25], ["Ba", "8f", 0.1812, 0.4338, 0.3951], ["Zn", "4e", 0, 0.7593, 0.25], ["Ir", "4c", 0.25, 0.25, 0], ["O", "8f", 0.0725, 0.3458, 0.0619], ["O", "8f", 0.1213, 0.0985, 0.9094], ["O", "8f", 0.2012, 0.3141, 0.7306]], "relaxed_in": "r²SCAN", "starting_structure": "a guess, made by putting other elements into another crystal's structure, and relaxing or resizing it with learned potentials"}, "values": {"gap_slope_with_pressure_meV_per_GPa": -32.8, "gap_slope_with_log_volume_eV": 3.14, "least_direct_gap_slope_with_log_volume_eV": null, "log_moment_slope_with_log_volume": 0.07, "hydrostatic_bulk_modulus_GPa": 95.5}, "ground_state": {"method": "r²SCAN", "program": "dft", "energy_above_hull_meV_per_atom": 0, "band_gap_eV": 0.13, "band_gap_with_spin_orbit_eV": 0.1, "magnetic_order": "ferromagnetic", "kind_of_order_is_decided_in_this_method": false}, "notes_on_the_results": {"notes": ["With 1% less and more volume (steps of 0.01 in ln V), and the shape and atoms relaxed, in the same magnetic order, the pressure changes by +0.98 and −0.93 GPa, which is a bulk modulus of 95.5 GPa. Each 1% of volume changes a by 0.21%, b by 0.24% and c by 0.55%, and the angles too.", "The r²SCAN gap changes by −31 meV when squeezed and by +32 meV when stretched, so dE/d ln V is 3.14 eV and dE/dP is −32.8 meV per GPa.", "The least direct gap changes by −35 meV when squeezed and by +9 meV when stretched. Those make no single slope. The squeezed side alone gives a dE/d ln V of 3.46 eV and the stretched side 0.94, and neither counts as a result.", "The integral of the spin density's size, which is 0.10 μB per atom, changes by −0.05% when squeezed and by +0.08% when stretched, so d ln m/d ln V is 0.07. The net moment doesn't change.", "The remaining notes are on the crystal's structure and ground state.", "The crystal's relaxation began in space group R-3c with 22 atoms in the primitive cell, and didn't keep that symmetry.", "The magnetic order is undecided, since the lowest states are too close to rank with confidence.", "Without a U, the gap in r²SCAN of a compound with moments on an open d shell can be several times too narrow."]}, "run_times": {"this_property": ["r²SCAN relaxation in a fixed cell, 7 runs (22 atoms, 128 k-points, spin-polarised): from 33 s (1 step) to 1.9 min (6 steps) on 16 vCPUs (AMD EPYC), summing to 8.6 min.", "r²SCAN single point with band energies, 3 runs (22 atoms, 128 k-points, bands at 131 k-points, spin-polarised): 53 to 65 s each on 16 vCPUs (AMD EPYC), summing to 3.0 min.", "Together these used 3.1 vCPU-hours."]}}